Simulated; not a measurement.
{"film": "amorphous InGaZnO₄ (cooled at 270 K/ps)", "defect": "one added H", "series": "Added H atoms in amorphous InGaZnO₄ (cooled at 270 K/ps), from site to site", "method": "Plane-wave PAW DFT in our DFT code, at the one k-point (¼, ¼, ¼) and at the film's own fixed lattice. r²SCAN found the structures, with the middle of a smooth cutoff at 330 eV in the searches and then at 540 eV. HSE06, DD-PBE0 and HISS are single points at those structures, at 510 eV. DD-PBE0 has 1/ε∞ = 0.279 of exact exchange, by the film's calculated ε∞, and HISS is a double range-separated hybrid. An even number of electrons was relaxed without spin, and then tested for a lower magnetic state in r²SCAN, but in the hybrids only at saddles with a narrow gap. \"HSE06, relaxed\" is no single point, but has each structure converged again in HSE06. At each charge DFT relaxed starting structures about the site, and for a full shell that stayed there a learned potential proposed more. The lowest form at the site was taken, which needn't be the lowest in the cell. Where hops were searched, it then settled, step by step, into any lower minimum that it reaches with its electrons kept, either over less than 0.2 eV or, if that minimum is no hop away, by a way no higher than its lowest hop. Values are for the settled form unless they say otherwise. H was searched throughout one sphere, of radius 3.5 Å about an O, so its forms lie at different places. At +1 it's a hydroxyl. At −1 it was searched as H⁻ on metal, and separately as a hydroxyl beside two electrons that metals trap within 4.2 Å of the H, and a level takes the lower of those in each method unless it says otherwise. That second search mostly began by drawing two metals together as the O between them made way. It had no learned potential, hops or settling, so how fast its form arises is unknown, and charge 0 wasn't started from it. A formation energy has the Fermi level at the conduction edge, counts O from ½O₂ and H from ½H₂ at rest, and has Kumagai and Oba's correction for a charge's images. A level (q/q′) is the Fermi level at which those charges tie. Levels are counted from the same method's conduction edge in the perfect cell, with its atoms at rest, so a negative one is in the gap and a positive one in the band. That edge is at Γ, from a 2×2×2 mesh. Electrons that spread over more than a quarter of the atoms are the band's, and give no value. Atoms' shares and charges, lengths and harmonic wavenumbers are r²SCAN's. A free energy adds the ideal gas and three modes for each atom that comes or goes, and no other change in the film's vibrations or edges. To see whether the glass itself had relaxed, each full shell's form was undone, with any missing O put back in the best of up to 25 holes. A form one hop away wasn't, and may include such a gain. It's the end of one of the lowest few hops, and others may end lower. In, Ga and Zn count as bonded to O within 2.65, 2.35 and 2.5 Å, and to H within 2.45, 2.2 and 2.25. A bond to O is broken or made if it passes that by 0.15 Å on both sides. Coordinates are in Å from the O, the vacant site, the H or the middle of two H.", "film's_making": "The film is modelled by 8 cubic, periodic and stoichiometric cells of 168 atoms, with no surface and no hydrogen of their own. A learned potential cooled each from a melt, at 270 K/ps from 1,900 to 700 K, at no pressure. r²SCAN relaxed the cells to zero pressure, though a cube keeps a shear stress of about 1 GPa, and aged them: it put a vacancy (neutral, and +2) or a proton at each O, or a hydride beside each metal atom, relaxed, undid that and relaxed again, and kept any form that was over 0.04 eV lower with no O–O or metal–metal bond. A wider search can still find lower ones. A sputtered or ALD film isn't made so, and its structure may differ.", "known_errors": "At 34 sites r²SCAN's search was repeated with twice the effort and another seed. Of their 60 forms, 49 kept their energy within 0.05 eV. Seven came out lower, by up to 0.4 eV (about 30% of r²SCAN's gap), and four higher, by up to 0.75. Forms in five compositions were relaxed again in cells eight times as large, in r²SCAN at the lower cutoff and with no new search. Some bare vacancies then gave their electrons to the band, and fell by 0.4 to 1.5 eV (30% of r²SCAN's gap or more), so the small cell can hold forms that a film wouldn't. They were all three neutral ones whose filled level lay within 0.3 eV of the conduction edge, three of 13 from there to 0.7, and seven of nine at +1 within 0.6, but none of 13 deeper forms. With electrons kept at the defect, 39 levels moved by 0.05 eV (root mean square; 4% of that gap), and 81 formation energies by 0.06, but 20 others, in which more than five atoms move over 0.5 Å, by 0.18 (15%). At the same structures, 16 r²SCAN levels differed in VASP by 0.04 eV, and 40 formation energies by 0.07 (root mean squares; 3 and 5% of the gap). From each method's conduction edge, 29 levels lay on average 0.57 eV higher in r²SCAN than in the RPA with G₀W₀'s edge, and 0.40 higher in HSE06 (19 and 14% of G₀W₀'s gap). DD-PBE0's and HISS's differed from the RPA's by 2 and 5% of it (root mean squares), though their gaps are 17% wider. Those tests were made before the hydroxyl was searched at −1. With about twice the starts its energy stayed within 0.05 eV at 17 of 24 sites, fell at six, by up to 0.3 eV (about 25% of r²SCAN's gap), and rose at one, by 0.4. A site then also starts from the whole cell's other minima, which lowered about one in eight, by a median of 0.3 eV and up to 1.2. Others may be missed by as much. In cells eight times as large, 20 forms with two electrons trapped beside one H were relaxed again too. Five of the nine whose filled level lay over r²SCAN's conduction edge or within 0.3 eV of it gave them to the band, but none of 11 deeper ones. With their electrons kept, their levels moved by 0.05 eV (root mean square; 3% of r²SCAN's gap). With the hydroxyl, 13 r²SCAN levels differed in VASP by 0.02 eV (2% of the gap), and 11 lay on average 0.57 eV over the RPA's, HSE06's 0.36 over, DD-PBE0's 0.04 under and HISS's 0.06 over (19, 12, 1 and 2% of G₀W₀'s gap). The correction for images puts its whole charge at the H, which by a model of two point charges lowers its level by about 0.02 eV.", "lab_check": "We found no measured thermodynamic level or formation energy of this defect in an amorphous film, so those and their trends with composition are unchecked. r²SCAN and HSE06 make H a shallow donor in crystalline ZnO, In₂O₃ and β-Ga₂O₃, as H or muonium is observed to be, while DD-PBE0 and HISS put its (+1/−1) level 0.3 eV under β-Ga₂O₃'s conduction edge. In dense amorphous InGaZnO₄ each method makes the lowest H⁺ stabler than the lowest H⁻ up to the conduction edge, in all eight cells, and in HSE06 no neutral atom was stable at any of 58 sites, as measured carriers and muons imply. A hydroxyl beside two trapped electrons, which was searched after that check, is stabler than the cell's lowest H⁺ at the edge in one of them in DD-PBE0 and HISS, and in none in r²SCAN or HSE06. With no bar set, H⁻'s filled level there (at the 50 or so sites where it stood out from the valence band) was on average 27% shallower in HSE06 than a measured state that grows with H but may be OH's, and 3 to 6% deeper in HISS and DD-PBE0. Five of hydrogen's harmonic wavenumbers in crystalline ZnO and In₂O₃ were 5.3% from measured ones in r²SCAN (root mean square, with the stretches' anharmonicity taken out), which just misses our bar of 5%. HSE06's gap of amorphous InGaZnO₄ is 21% under measured ones, and DD-PBE0's and HISS's are 8 to 9% over.", "cell": {"atoms": "In24 Ga24 Zn24 O96", "side_Å": 13.06, "film's_density_g/cm³": 5.75}, "site": "cell 1, site 88, an O that was chosen at random, apart from its cell's others", "cell's_gap_eV": {"r²SCAN": 1.52, "HSE06": 2.63, "DD-PBE0": 3.61, "HISS": 3.57, "HSE06, relaxed": 2.67}, "calculated_static_permittivity_in_the_correction": 12.3, "charges": [{"charge": "+1", "starting_structures": "56, of which 14 went to another place or bonding", "hydrogen_is": "a hydroxyl", "hydrogen": [{"nearest_O_Å": 0.983, "next_O_Å": 1.79, "between_those_O_Å": 2.76, "nearest_O's_metals": "Ga at 1.87 Å (4 O), In at 2.26 Å (6 O)", "Bader_charge_e": 0.61}], "from_the_chosen_site_Å": 1.33, "film's_change": {"furthest_move": "O by 0.38 Å"}, "atoms_within_3.5_Å_xyz": "H 0.00 0.00 0.00; O 0.14 -0.25 0.94; O -0.43 0.81 -1.54; Ga -1.07 -1.57 1.51; Ga -2.14 1.27 -0.81; In 0.04 1.69 2.08; O 1.33 2.37 0.59; O -1.76 1.96 0.91; In 1.44 1.96 -1.45; O 2.73 0.51 -0.80; Ga -0.03 -0.42 -2.88; In 2.73 0.17 1.25; O 1.44 -1.44 -2.48; O -2.14 -2.45 0.36; O -3.12 -0.24 -0.96; O 2.56 -1.90 1.08; O -2.44 -0.59 2.34", "H's_wavenumbers_cm⁻¹": [3350, 1121, 836], "formation_energy_eV": {"r²SCAN": -0.57, "HSE06": -0.41, "DD-PBE0": -0.01, "HISS": -0.13, "HSE06, relaxed": -0.38}, "of_which_the_images'_correction_in_r²SCAN_eV": 0.12, "to_add_for_a_free_energy_eV": {"for its H, against 0.05 bar of H₂": {"100 °C": 0.45, "250 °C": 0.57}}}, {"charge": "0", "searched_without": "any start from the hydroxyl beside trapped electrons, which with one electron may be a form too, and the lowest", "starting_structures": "2, of which 1 gave electrons to the conduction band", "hydrogen_is": "H on metal", "hydrogen": [{"nearest_O_Å": 2.331, "its_metals": "Zn at 1.70 Å (4 O)", "Bader_charge_e": -0.16}], "from_the_chosen_site_Å": 2.81, "film's_change": {"furthest_move": "Zn by 0.24 Å"}, "formation_energy_eV": {"r²SCAN": 2.09, "HSE06": 2.4, "DD-PBE0": 2.43, "HISS": 2.55}}, {"charge": "−1", "searched_as": "H⁻ on metal", "starting_structures": "45, of which 11 went to another place or bonding and 3 gave electrons to the conduction band", "hydrogen_is": "H on metal", "hydrogen": [{"nearest_O_Å": 2.443, "its_metals": "Ga at 1.67 Å (4 O), Zn at 1.82 Å (4 O)", "Bader_charge_e": -0.47}], "from_the_chosen_site_Å": 3.15, "film's_change": {"furthest_move": "O by 0.58 Å", "move_over_0.5_Å": "1 O", "bonds_made": "1 Ga–O"}, "atoms_within_3.5_Å_xyz": "H 0.00 0.00 0.00; Ga 1.59 0.46 0.18; Zn -1.17 -1.38 0.21; O 0.76 1.96 1.25; O -1.97 0.22 1.48; O 2.09 -1.38 -0.23; Zn -1.18 2.00 1.08; O -0.69 -1.98 -1.56; O 1.68 1.68 -1.26; O -0.28 -2.17 1.76; In -0.70 -0.47 2.91; Ga 1.40 -2.49 1.15; O -0.06 0.42 -3.18; In -0.35 2.27 -2.25; Ga -1.29 -0.86 -2.84; O -1.61 2.81 -0.63; O -2.76 0.02 -1.98; O 1.37 -0.18 3.20", "H's_wavenumbers_cm⁻¹": [1597, 961, 670], "highest_filled_Kohn–Sham_level_with_over_8%_on_H,_where_near_or_over_the_valence_edge_eV": {"r²SCAN": -0.98, "HSE06": -1.94, "DD-PBE0": -2.89, "HISS": -2.74, "HSE06, relaxed": -1.97}, "formation_energy_eV": {"r²SCAN": 1.24, "HSE06": 1.15, "DD-PBE0": 0.75, "HISS": 0.92, "HSE06, relaxed": 1.12}, "of_which_the_images'_correction_in_r²SCAN_eV": 0.12, "to_add_for_a_free_energy_eV": {"for its H, against 0.05 bar of H₂": {"100 °C": 0.32, "250 °C": 0.44}}}, {"charge": "−1", "searched_as": "a hydroxyl beside two trapped electrons", "starting_structures": "94, of which 25 gave electrons to the conduction band, 27 went to another place or bonding and 2 trapped their charge elsewhere in the film", "hydrogen_is": "a hydroxyl", "hydrogen": [{"nearest_O_Å": 0.969, "next_O_Å": 2.31, "between_those_O_Å": 3.02, "nearest_O's_metals": "Ga at 1.83 Å (4 O)", "Bader_charge_e": 0.58}], "trapped_electrons": {"of_the_highest_filled_level": "In with 3 O has 24% (and gains 0.66 e), In with 5 O has 15% (and gains 0.41 e)", "closest_of_those_metals": "In–In at 2.80 Å, against 3.53 in the perfect film"}, "from_the_chosen_site_Å": 2.44, "film's_change": {"furthest_move": "O by 1.61 Å", "move_over_0.5_Å": "2 O", "bonds_broken": "3 In–O"}, "atoms_within_3.5_Å_xyz": "H 0.00 0.00 0.00; O -0.94 0.09 0.23; O 1.05 0.47 -2.00; Ga -1.07 0.65 1.98; O 2.17 0.06 1.55; Ga -0.46 1.45 -2.38; O 0.16 1.94 2.33; O -0.87 2.86 -1.24; In 2.98 0.71 -1.17; In 1.09 -1.33 2.87; O 2.29 2.43 -0.31; O -1.67 -2.40 -1.69; O -0.82 -0.65 3.22; O 0.24 -2.97 1.80", "H's_wavenumbers_cm⁻¹": [3703, 869, 543], "trapped_electrons'_Kohn–Sham_level_eV": {"r²SCAN": -0.4, "HSE06": -1.0, "DD-PBE0": -1.86, "HISS": -1.48, "HSE06, relaxed": -1.2}, "formation_energy_eV": {"r²SCAN": 0.63, "HSE06": 0.39, "DD-PBE0": 0.02, "HISS": 0.24, "HSE06, relaxed": 0.34}, "of_which_the_images'_correction_in_r²SCAN_eV": 0.11, "to_add_for_a_free_energy_eV": {"for its H, against 0.05 bar of H₂": {"100 °C": 0.43}}, "relaxed_at_+1,_in_r²SCAN_at_the_lower_cutoff": {"over_the_form_given_at_+1_eV": 0.38, "film's_furthest_atom_from_its_first_place_Å": 0.72}}], "level_(+1/−1)_from_the_conduction_edge_eV": {"r²SCAN": 0.6, "HSE06": 0.4, "DD-PBE0": 0.01, "HISS": 0.19, "HSE06, relaxed": 0.36}, "that_level_with_each_form_at_−1_eV": {"searched as H⁻ on metal": {"r²SCAN": 0.91, "HSE06": 0.78, "DD-PBE0": 0.38, "HISS": 0.52, "HSE06, relaxed": 0.75}, "searched as a hydroxyl beside two trapped electrons": {"r²SCAN": 0.6, "HSE06": 0.4, "DD-PBE0": 0.01, "HISS": 0.19, "HSE06, relaxed": 0.36}}, "stable_charge_at_the_conduction_edge,_before_any_hop": {"r²SCAN": "+1", "HSE06": "+1", "DD-PBE0": "+1", "HISS": "+1", "HSE06, relaxed": "+1"}, "those_methods_agree_on_it": true, "notes": ["At charge 0, in relaxed HSE06, the electrons lie in the conduction band, so there is no value.", "At charge 0, the program warns of gap_may_close in relaxed HSE06.", "At charge 0, relaxing in HSE06 led to another structure, with a move of 2.6 Å, so that has no value."], "note_on_the_runs": "A run of rough relaxations has up to four, with the time of all and the steps of the longest.", "run_times": ["rough r²SCAN relaxations of a search, in our DFT code, 32 runs (168 to 169 atoms): 43 to 654 s each on 8 vCPUs (AMD EPYC, Intel Xeon).", "relaxations with a learned potential, and not DFT, 2 runs (169 atoms): 7 s each on one shared H100.", "r²SCAN relaxation and single point, in our DFT code, 4 runs (169 atoms): 208 to 419 s each on 8 vCPUs (AMD EPYC, Intel Xeon).", "single points in HSE06, DD-PBE0, HISS, with the search for lower states, in our DFT code, 4 runs (168 to 169 atoms): 38 to 86 s each on one H200.", "HSE06 relaxation and single point, in our DFT code, 4 runs (168 to 169 atoms): 21 to 71 s each on one H200.", "r²SCAN force constants by finite differences, in our DFT code, 3 runs (169 atoms): 219 to 547 s each on 8 vCPUs (AMD EPYC).", "the molecule H₂ in each method, in our DFT code (2 atoms): 52 s on one H200.", "rough r²SCAN relaxations of a search, in our DFT code, 26 runs (168 to 169 atoms): 152 to 2,860 s each on 4 vCPUs (AMD EPYC, Intel Xeon).", "single points in HSE06, DD-PBE0, HISS, with the search for lower states, in our DFT code (169 atoms): 43 s on one H100.", "HSE06 relaxation and single point, in our DFT code (169 atoms): 35 s on one H100.", "r²SCAN relaxation and single point, in our DFT code (168 atoms): 14 s on one H100.", "single points in r²SCAN, HSE06, DD-PBE0, HISS, with the search for lower states, in our DFT code (168 atoms): 129 s on one H100.", "single points in HSE06, with the search for lower states, in our DFT code (168 atoms): 36 s on one H200."]}